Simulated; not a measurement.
{"formula": "Sc", "space_group": "Fm-3m", "property": "magnetic ground state among collinear orders", "method": {"name": "r²SCAN", "program": "dft", "known_error": "On metals with no moment on V to Ni or in an f shell in our tests, it told rightly whether a magnet has a net moment or is an antiferromagnet in 4 of 7, gave moments to 7 of 18 that have no magnetic order, and made weak magnets' moments several times too large. Its competing phases and elements may have used any of our builds. Put on one zero, their energies agreed within 0.13 meV per atom in nine of ten, but about one magnetic run in fifty ended in another state."}, "notes": ["The moments are spins alone, and a site's is that within a sphere whose radius is about 0.4 of its atom's shortest bond.", "The polarisation is averaged over about 0.1 eV.", "A real form can lie above another if it is made at high pressure or temperature. DFT can also misrank two forms, as r²SCAN puts rutile above anatase, and hcp Co above bcc.", "r²SCAN can give a metal moments that are too large, or that the real one lacks, and can choose the wrong order."], "caution": "Some of these results are doubtful; see the notes after them.", "values": {"magnetic_order": "ferromagnetic", "kind_of_order_is_decided_in_this_method": true, "net_moment_μB_per_formula_unit": 0.92, "magnetisation_T": 0.42, "site_moments_μB": {"Sc": 0.64}, "spin_polarisation_at_fermi_level_percent": 42, "list_of_orders": [{"order": "parallel spins", "energy_meV_per_magnetic_atom": 0}, {"order": "spins opposed in 1/4 of the Sc–Sc pairs at 3.30 Å (0.5 μB on Sc)", "energy_meV_per_magnetic_atom": 11.3}, {"order": "no moments", "energy_meV_per_magnetic_atom": 30}]}, "structure": {"cell": {"a": 4.673}, "sites": [["Sc", "4a", 0, 0, 0]], "relaxed_in": "r²SCAN", "starting_structure": "a calculated one from the Alexandria database"}, "ground_state": {"method": "r²SCAN", "program": "dft", "energy_above_hull_meV_per_atom": 70}, "notes_on_the_results": {"notes": ["By their coarse meshes of k-points, the list's energies can be several meV off.", "Another structure of this formula, a measured one (COD 9011704) in space group P6_3/mmc, lies 70 meV per atom below the crystal.", "This is the lowest state found from six collinear starts. The list's distances and energies, per Sc, are from rougher runs with fewer k-points, on the structure relaxed from parallel spins. With the two compared states relaxed and with the full k-points, the best other state lies 7.7 meV per Sc higher. The best other state turns over less often than the simplest orders do, as with two layers up and two down, or unevenly, as with one spin in four. None of those simplest orders was found below the state without moments. Against parallel spins, that lies at +28 meV per Sc with the full k-points."]}}